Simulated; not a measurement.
{"formula": "La2Pt9Ga16", "space_group": "Immm", "property": "relaxed structure and formation energy", "method": {"name": "r²SCAN", "program": "our DFT code", "known_error": "On alloys and other crystals with few anions or none in our tests, it missed measured formation enthalpies by 0.05 eV per atom and volumes by 1.5% on average. Its competing phases and elements may have used any of our builds. Put on one zero, their energies agreed within 0.13 meV per atom in nine of ten, but about one magnetic run in fifty ended in another state."}, "notes": ["A learned potential took the relaxation's first steps, and DFT finished it. No distortion of lower symmetry was looked for, except any that an order of spins or orbitals brings, so the crystal may be unstable against one.", "The values with spin–orbit coupling rest on a further run, with no atom moved. All the others leave it out. In our tests on six compounds, our DFT code and VASP differed by 0.01 eV per atom on average in the coupling's effect on the formation energy.", "The hull is built from a list of measured and predicted phases of these elements, in the same method. Most of those were relaxed by a learned potential and then loosely by DFT, which in a few left the potential's cell as it was.", "In our tests the cohesive energies of 22 transition metals missed by 0.4 eV per atom on average, and a compound carries its elements' errors in proportion.", "The states at the Fermi level are averaged over about 0.1 eV.", "A label such as Pt1 counts that element's sites, in the structure's order.", "The formation energy is relative to double hcp La, fcc Pt and α-Ga.", "Our list of phases has no other structure of this formula, so none was compared."], "values": {"formation_energy_eV_per_atom": -0.785, "energy_above_hull_meV_per_atom": 10, "cohesive_energy_eV_per_atom": 4.65, "band_gap_eV": 0.0, "states_at_fermi_level_per_eV_per_atom": 0.31, "unenhanced_sommerfeld_coefficient_mJ_per_K2_per_mol_of_atoms": 0.74, "density_g_per_cm3": 11.2, "volume_Å3_per_atom": 17.29, "magnetic_order": "none", "formation_energy_with_spin_orbit_eV_per_atom": -0.77, "band_gap_with_spin_orbit_eV": 0.0, "states_at_fermi_level_with_spin_orbit_per_eV_per_atom": 0.32, "dimensions_of_bonding": 3, "is_polar": false, "nearest_neighbours_Å": {"Pt–Ga": 2.49, "La–Ga": 3.24}, "neighbours": {"La": "10 Ga at 3.24 to 3.46 Å and 6 Pt (2 at 3.33 and 4 at 3.35 Å)", "Pt1": "8 Ga (4 at 2.54 and 4 at 2.59 Å) [cube]", "Pt2": "8 Ga (2 at 2.49, 2 at 2.58 and 4 at 2.75 Å) and 2 Pt at 3.03 Å", "Pt3": "8 Ga (4 at 2.54, 2 at 2.72 and 2 at 2.73 Å) and 2 La at 3.33 Å", "Pt4": "7 Ga at 2.51 to 2.71 Å, 1 Pt at 3.03 Å and 2 La at 3.35 Å", "Ga1": "4 Pt (2 at 2.58 and 2 at 2.73 Å) and 7 Ga (1 at 2.61, 4 at 2.91 and 2 at 3.10 Å)", "Ga2": "4 Pt (2 at 2.59 and 2 at 2.67 Å), 5 Ga (4 at 2.98 and 1 at 3.14 Å) and 2 La at 3.24 Å", "Ga3": "4 Pt (1 at 2.49, 2 at 2.54 and 1 at 2.57 Å), 5 Ga (2 at 2.82, 1 at 2.90 and 2 at 2.91 Å) and 1 La at 3.31 Å", "Ga4": "5 Pt (1 at 2.54, 2 at 2.55 and 2 at 2.75 Å), 7 Ga at 2.72 to 3.41 Å and 1 La at 3.46 Å", "Ga5": "4 Pt (1 at 2.51, 2 at 2.71 and 1 at 2.72 Å), 5 Ga (2 at 2.82, 1 at 2.93 and 2 at 3.01 Å) and 2 La at 3.39 Å"}, "lowest_mixture_of_other_formulas": [{"formula": "LaPt3Ga5", "space_group": "Pnma", "share_of_atoms": 0.667, "formation_energy_eV_per_atom": -0.878, "structure_is_by_analogy": true}, {"formula": "PtGa2", "space_group": "Fm-3m", "share_of_atoms": 0.333, "formation_energy_eV_per_atom": -0.63, "structure_is_from": "the Materials Project"}], "energy_above_that_mixture_meV_per_atom": 10}, "structure": {"cell": {"a": 4.116, "b": 12.464, "c": 18.193}, "sites": [["La", "4i", 0, 0, 0.2237], ["Pt", "2a", 0, 0, 0], ["Pt", "4h", 0, 0.2294, 0.5], ["Pt", "4j", 0.5, 0, 0.3679], ["Pt", "8l", 0, 0.3123, 0.3434], ["Ga", "4g", 0, 0.3954, 0], ["Ga", "4j", 0.5, 0, 0.0863], ["Ga", "8l", 0, 0.1165, 0.3874], ["Ga", "8l", 0, 0.1723, 0.0748], ["Ga", "8l", 0, 0.3097, 0.2055]], "relaxed_in": "r²SCAN", "before_relaxation": {"source": "a guess, made by putting other elements into another crystal's structure, and relaxing or resizing it with learned potentials", "space_group": "Immm", "cell": {"a": 4.144, "b": 12.456, "c": 18.091}, "sites": [["La", "4i", 0, 0, 0.2228], ["Pt", "2a", 0, 0, 0], ["Pt", "4h", 0, 0.23, 0.5], ["Pt", "4j", 0.5, 0, 0.3704], ["Pt", "8l", 0, 0.3118, 0.3441], ["Ga", "4g", 0, 0.3943, 0], ["Ga", "4j", 0.5, 0, 0.086], ["Ga", "8l", 0, 0.1158, 0.3871], ["Ga", "8l", 0, 0.1718, 0.0751], ["Ga", "8l", 0, 0.3097, 0.2053]]}}, "notes_on_the_results": {"notes": ["The relaxed crystal is itself among the listed phases, one built by analogy with a form of Ce₂Pt₉Al₁₆.", "No lower state came from starting with parallel spins."]}, "run_times": {"relaxation_and_ground_state": ["The learned potential PET-MAD, first guess at the structure, which DFT may not use (27 atoms): 13 s on 4 vCPUs (Intel Xeon).", "Our DFT code, r²SCAN single point (27 atoms, 24 k-points, spin-polarised): 51 s on 4 vCPUs (Intel Xeon).", "Our DFT code, r²SCAN single point, 4 runs (27 atoms): from 10 s to 45 s (both of those: 81 k-points, spin-polarised, light settings) on 16 vCPUs, summing to 1.8 min.", "Our DFT code, r²SCAN relaxation, 2 runs (27 atoms): 18 s (192 k-points, 4 steps) and 35 s (81 k-points, 5 steps) on 16 vCPUs.", "Our DFT code, r²SCAN single point with band energies (27 atoms, 144 k-points, bands at 117 k-points): 62 s on 16 vCPUs (Intel Xeon).", "Our DFT code, r²SCAN single point with density of states (27 atoms, 48 k-points, 384-point k-mesh for the density of states): 38 s on 16 vCPUs (Intel Xeon).", "Our DFT code, r²SCAN+SOC single point with density of states (27 atoms, 48 k-points, 384-point k-mesh for the density of states): 2.6 min on 16 vCPUs (Intel Xeon).", "Together these used 1.9 vCPU-hours."]}}